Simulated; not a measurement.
{"formula": "TaS2Br2", "space_group": "P-1", "property": "band gap", "method": {"name": "HSE06, without phonons or spin–orbit coupling, but for the values that name the coupling", "program": "dft", "known_error": "We have no test on such crystals, and in our tests on other compounds of early transition metals HSE06 was usually wider than the measured gap, mostly an edge of absorption, by 0.4 to 1.0 eV."}, "notes": ["HSE06's band edges were sought on its k-mesh, at points where the ground state's bands lie at or near their edges, and where its own levels pointed to a narrower gap. So a place that symmetry doesn't fix is usually taken from those bands, and is only rough.", "The change that spin–orbit coupling makes to the gap is from HSE06 made self-consistent with it.", "Coordinates of k are in the reciprocal axes of the conventional cell."], "values": {"band_gap_eV": 2.4, "gap_type": "indirect", "valence_top_at": "near k = (−0.36, 0.29, 0.5)", "conduction_bottom_at": "near k = (−0.51, 0.47, 0.2)", "least_direct_gap_eV": 2.46, "least_direct_gap_at": "zone-boundary point k = (−0.5, 0.5, 0.5)", "band_gap_with_spin_orbit_eV": 2.37, "least_direct_gap_with_spin_orbit_eV": 2.43}, "structure": {"cell": {"a": 6.542, "b": 6.549, "c": 7.273, "alpha": 90.3, "beta": 112.22, "gamma": 119.63}, "sites": [["Ta", "2i", 0.1261, 0.3762, 0.0008], ["S", "2i", 0.1466, 0.562, 0.312], ["S", "2i", 0.2038, 0.741, 0.8666], ["Br", "2i", 0.2402, 0.0835, 0.2337], ["Br", "2i", 0.3495, 0.3229, 0.7661]], "relaxed_in": "r²SCAN+rVV10", "starting_structure": "a calculated one, made by putting other elements into a structure from the Materials Project or the Crystallography Open Database and relaxing it with the learned potential PET-OMat"}, "ground_state": {"method": "r²SCAN+rVV10", "program": "dft", "energy_above_hull_meV_per_atom": 22, "band_gap_eV": 1.68, "band_gap_with_spin_orbit_eV": 1.65, "magnetic_order": "none"}, "run_times": {"this_property": ["HSE06 single point with band energies, 2 runs (10 atoms): 11 s (48 k-points, bands at 7 k-points) and 16 s (3×3×3 k-mesh, bands at 3 k-points) on 16 vCPUs.", "HSE06+SOC single point with band energies (10 atoms, 3×3×3 k-mesh, bands at 3 k-points): 52 s on 16 vCPUs (AMD EPYC).", "Together these used 21 vCPU-minutes."]}}